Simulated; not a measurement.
{"material": "amorphous Si₀.₉La₀.₁O₁.₁₉N₀.₅₁ on 4H-SiC", "family": "amorphous insulators on GaN and silicon carbide", "design": {"channel": "4H-SiC", "host": "Si", "guest": "La", "share": 0.1, "nitrogen": 0.3}, "what": "one periodic stack of amorphous Si₀.₉La₀.₁O₁.₁₉N₀.₅₁ and 4H-SiC(0001), with two interfaces", "formula": "La4C120H24N24O56Si157", "method": "Quenched from the melt with the learned potential PET-MAD, and partly relaxed in r²SCAN with the channel's inner planes held. The barriers use this stack's line-up, HSE06 edges for the channel, and dielectric-dependent PBE0 edges for the vibrating glass. The channel is two mirrored halves, whose backs are capped with hydrogen and face each other across a gap.", "check_against_measurements": {"summary": "Barriers for holes were compared with 18 photoemission values from three groups, mostly of simple oxides on GaN. A change of insulator within one group's values was 0.63 eV off, against 1.03 eV for predicting no change, but among the metal oxides alone it was hardly better than predicting no change. Barriers for electrons failed the same check (1.6 eV off, no better than no change), and oxynitrides, the interface's own dipole and the other properties are unchecked.", "properties": {"barrier for holes": {"bar": "missed, with an error in a change of 0.63 eV, where 0.5 was allowed and predicting no change gives 1.03", "least_change_taken_as_resolved": "0.65 eV"}}, "failed": {"barrier for electrons": "an error in a change of 1.63 eV, against a bar of 0.50 and 1.60 for predicting no change"}}, "known_limit": "Against 12 measured cases on GaN and SiC, ten of this method's conduction edges were within about 0.8 eV, as often high as low. MgO's was about 3 eV too low, and that of an oxide of Al and Ti 1.5 eV too high. So a change in the barrier for electrons between insulators was no better than predicting none.", "caveats": ["By our own rule, a cell is partly crystallised if its cations' strongest Bragg peak is over half a perfect crystal's. Glassy ones have 0.15 to 0.4 of it, and some lie between.", "The hybrid's gaps of these glasses can miss those of real films by about 2 eV either way. Silica's is 9.9 eV against a measured 8.9 (Afanas'ev and Stesmans, 2000), and MgO's barriers on GaN are 2.3 eV for holes and 0.1 for electrons, against a measured 1.2 and 2.8 (Supardan and colleagues, 2019)."], "against_photoemission": "This very pair wasn't compared. In the check's SiO₂ on 4H-SiC, the insulator's conduction edge over the channel's valence edge is 0.13 eV above one group's measured value, and the barrier for holes is 0.88 eV above one group's measured value. Nitrogen moves the valence edge, and this design may miss by another amount.", "quench_ps": 13.8, "partly_crystallised": false, "strongest_bragg_peak_of_the_cations": 0.219, "barriers_ev": {"electrons": 1.955, "holes": 1.442}, "r2scan_gap_at_one_k_point_ev": 1.53, "largest_force_left_ev_angstrom": 0.103, "structure_from_learned_potential": {"lattice_angstrom": [[9.228, 5.328, 0.0], [-9.228, 5.328, 0.0], [0.0, 0.0, 45.723]], "sites_fractional": [["Si", 0.0006, 0.5024, 0.5993], ["Si", 0.1685, 0.8436, 0.6013], ["Si", 0.9978, 0.0041, 0.5978], ["Si", 0.1656, 0.3338, 0.598], ["Si", 0.3295, 0.6683, 0.5997], ["Si", 0.3356, 0.1711, 0.5979], ["Si", 0.4981, 0.5007, 0.6017], ["Si", 0.6666, 0.8342, 0.5998], ["Si", 0.5081, 0.0075, 0.5998], ["Si", 0.67, 0.3379, 0.5982], ["Si", 0.8335, 0.6667, 0.6001], ["Si", 0.8326, 0.1688, 0.5957], ["C", 0.1656, 0.6727, 0.5869], ["C", 0.3373, 0.0034, 0.5868], ["C", 0.1669, 0.1681, 0.5842], ["C", 0.3324, 0.503, 0.5863], ["C", 0.498, 0.8346, 0.5868], ["C", 0.5019, 0.3378, 0.5854], ["C", 0.6656, 0.6663, 0.5867], ["C", 0.831, 0.001, 0.5844], ["C", 0.6682, 0.1698, 0.584], ["C", 0.837, 0.5036, 0.5851], ["C", 0.0005, 0.8372, 0.5868], ["C", 0.0008, 0.3366, 0.5851], ["Si", 0.1663, 0.6681, 0.5447], ["Si", 0.3341, 0.0003, 0.5446], ["Si", 0.1668, 0.167, 0.5436], ["Si", 0.3336, 0.5007, 0.5446], ["Si", 0.4994, 0.8333, 0.5447], ["Si", 0.5005, 0.3348, 0.5443], ["Si", 0.666, 0.6658, 0.545], ["Si", 0.8326, 0.9996, 0.5435], ["Si", 0.6665, 0.1669, 0.5434], ["Si", 0.834, 0.5007, 0.5441], ["Si", 0.0002, 0.8338, 0.5447], ["Si", 0.0003, 0.3342, 0.5437], ["C", 0.1667, 0.5, 0.5306], ["C", 0.3333, 0.8333, 0.5306], ["C", 0.1667, 1.0, 0.5306], ["C", 0.3333, 0.3333, 0.5306], ["C", 0.5, 0.6667, 0.5306], ["C", 0.5, 0.1667, 0.5306], ["C", 0.6667, 0.5, 0.5306], ["C", 0.8333, 0.8333, 0.5306], ["C", 0.6667, 1.0, 0.5306], ["C", 0.8333, 0.3333, 0.5306], ["C", 0.0, 0.6667, 0.5306], ["C", 0.0, 0.1667, 0.5306], ["Si", 0.1667, 0.5, 0.4892], ["Si", 0.3333, 0.8333, 0.4892], ["Si", 0.1667, 1.0, 0.4892], ["Si", 0.3333, 0.3333, 0.4892], ["Si", 0.5, 0.6667, 0.4892], ["Si", 0.5, 0.1667, 0.4892], ["Si", 0.6667, 0.5, 0.4892], ["Si", 0.8333, 0.8333, 0.4892], ["Si", 0.6667, 1.0, 0.4892], ["Si", 0.8333, 0.3333, 0.4892], ["Si", 0.0, 0.6667, 0.4892], ["Si", 0.0, 0.1667, 0.4892], ["C", 0.1667, 0.6667, 0.4754], ["C", 0.3333, 0.0, 0.4754], ["C", 0.1667, 0.1667, 0.4754], ["C", 0.3333, 0.5, 0.4754], ["C", 0.5, 0.8333, 0.4754], ["C", 0.5, 0.3333, 0.4754], ["C", 0.6667, 0.6667, 0.4754], ["C", 0.8333, 0.0, 0.4754], ["C", 0.6667, 0.1667, 0.4754], ["C", 0.8333, 0.5, 0.4754], ["C", 0.0, 0.8333, 0.4754], ["C", 0.0, 0.3333, 0.4754], ["Si", 0.1667, 0.6667, 0.4341], ["Si", 0.3333, 0.0, 0.4341], ["Si", 0.1667, 0.1667, 0.4341], ["Si", 0.3333, 0.5, 0.4341], ["Si", 0.5, 0.8333, 0.4341], ["Si", 0.5, 0.3333, 0.4341], ["Si", 0.6667, 0.6667, 0.4341], ["Si", 0.8333, 0.0, 0.4341], ["Si", 0.6667, 0.1667, 0.4341], ["Si", 0.8333, 0.5, 0.4341], ["Si", 0.0, 0.8333, 0.4341], ["Si", 0.0, 0.3333, 0.4341], ["C", 1.0, 0.5, 0.4205], ["C", 0.1667, 0.8333, 0.4205], ["C", 0.0, 0.0, 0.4205], ["C", 0.1667, 0.3333, 0.4205], ["C", 0.3333, 0.6667, 0.4205], ["C", 0.3333, 0.1667, 0.4205], ["C", 0.5, 0.5, 0.4205], ["C", 0.6667, 0.8333, 0.4205], ["C", 0.5, 1.0, 0.4205], ["C", 0.6667, 0.3333, 0.4205], ["C", 0.8333, 0.6667, 0.4205], ["C", 0.8333, 0.1667, 0.4205], ["Si", 1.0, 0.5, 0.3791], ["Si", 0.1667, 0.8333, 0.3791], ["Si", 0.0, 0.0, 0.3791], ["Si", 0.1667, 0.3333, 0.3791], ["Si", 0.3333, 0.6667, 0.3791], ["Si", 0.3333, 0.1667, 0.3791], ["Si", 0.5, 0.5, 0.3791], ["Si", 0.6667, 0.8333, 0.3791], ["Si", 0.5, 1.0, 0.3791], ["Si", 0.6667, 0.3333, 0.3791], ["Si", 0.8333, 0.6667, 0.3791], ["Si", 0.8333, 0.1667, 0.3791], ["C", 0.1667, 0.6667, 0.3653], ["C", 0.3333, 0.0, 0.3653], ["C", 0.1667, 0.1667, 0.3653], ["C", 0.3333, 0.5, 0.3653], ["C", 0.5, 0.8333, 0.3653], ["C", 0.5, 0.3333, 0.3653], ["C", 0.6667, 0.6667, 0.3653], ["C", 0.8333, 0.0, 0.3653], ["C", 0.6667, 0.1667, 0.3653], ["C", 0.8333, 0.5, 0.3653], ["C", 0.0, 0.8333, 0.3653], ["C", 0.0, 0.3333, 0.3653], ["H", 0.1667, 0.6667, 0.3419], ["H", 0.3333, 0.0, 0.3419], ["H", 0.1667, 0.1667, 0.3419], ["H", 0.3333, 0.5, 0.3419], ["H", 0.5, 0.8333, 0.3419], ["H", 0.5, 0.3333, 0.3419], ["H", 0.6667, 0.6667, 0.3419], ["H", 0.8333, 0.0, 0.3419], ["H", 0.6667, 0.1667, 0.3419], ["H", 0.8333, 0.5, 0.3419], ["H", 0.0, 0.8333, 0.3419], ["H", 0.0, 0.3333, 0.3419], ["Si", 0.9991, 0.4996, 0.9996], ["Si", 0.1676, 0.8334, 0.0005], ["Si", 0.0002, 0.9999, 0.0001], ["Si", 0.1574, 0.332, 0.9992], ["Si", 0.3288, 0.6662, 0.0005], ["Si", 0.3282, 0.1712, 0.999], ["Si", 0.5076, 0.5043, 0.9995], ["Si", 0.6586, 0.8294, 0.0011], ["Si", 0.4945, 0.9968, 0.9987], ["Si", 0.6711, 0.3366, 0.9973], ["Si", 0.8423, 0.6738, 0.0009], ["Si", 0.8324, 0.1664, 0.0009], ["C", 0.1651, 0.6672, 0.0146], ["C", 0.3331, 0.0044, 0.0127], ["C", 0.1635, 0.1688, 0.0141], ["C", 0.3335, 0.4993, 0.0115], ["C", 0.4959, 0.8336, 0.0144], ["C", 0.5017, 0.3341, 0.0117], ["C", 0.6703, 0.6696, 0.0142], ["C", 0.8296, 0.9968, 0.013], ["C", 0.6628, 0.1654, 0.0119], ["C", 0.832, 0.5018, 0.0132], ["C", 0.0048, 0.8377, 0.0148], ["C", 0.9966, 0.3324, 0.0152], ["Si", 0.1661, 0.6665, 0.0553], ["Si", 0.3334, 0.001, 0.0547], ["Si", 0.1659, 0.167, 0.055], ["Si", 0.333, 0.4995, 0.0543], ["Si", 0.4992, 0.8337, 0.0554], ["Si", 0.5006, 0.3334, 0.0543], ["Si", 0.6674, 0.6671, 0.0553], ["Si", 0.8329, 0.9995, 0.0549], ["Si", 0.6656, 0.1667, 0.0544], ["Si", 0.8328, 0.4999, 0.0547], ["Si", 0.0013, 0.8342, 0.0556], ["Si", 0.9997, 0.3332, 0.0555], ["C", 0.1667, 0.5, 0.0687], ["C", 0.3333, 0.8333, 0.0687], ["C", 0.1667, 1.0, 0.0687], ["C", 0.3333, 0.3333, 0.0687], ["C", 0.5, 0.6667, 0.0687], ["C", 0.5, 0.1667, 0.0687], ["C", 0.6667, 0.5, 0.0687], ["C", 0.8333, 0.8333, 0.0687], ["C", 0.6667, 1.0, 0.0687], ["C", 0.8333, 0.3333, 0.0687], ["C", 0.0, 0.6667, 0.0687], ["C", 0.0, 0.1667, 0.0687], ["Si", 0.1667, 0.5, 0.1101], ["Si", 0.3333, 0.8333, 0.1101], ["Si", 0.1667, 1.0, 0.1101], ["Si", 0.3333, 0.3333, 0.1101], ["Si", 0.5, 0.6667, 0.1101], ["Si", 0.5, 0.1667, 0.1101], ["Si", 0.6667, 0.5, 0.1101], ["Si", 0.8333, 0.8333, 0.1101], ["Si", 0.6667, 1.0, 0.1101], ["Si", 0.8333, 0.3333, 0.1101], ["Si", 0.0, 0.6667, 0.1101], ["Si", 0.0, 0.1667, 0.1101], ["C", 0.1667, 0.6667, 0.1239], ["C", 0.3333, 0.0, 0.1239], ["C", 0.1667, 0.1667, 0.1239], ["C", 0.3333, 0.5, 0.1239], ["C", 0.5, 0.8333, 0.1239], ["C", 0.5, 0.3333, 0.1239], ["C", 0.6667, 0.6667, 0.1239], ["C", 0.8333, 0.0, 0.1239], ["C", 0.6667, 0.1667, 0.1239], ["C", 0.8333, 0.5, 0.1239], ["C", 0.0, 0.8333, 0.1239], ["C", 0.0, 0.3333, 0.1239], ["Si", 0.1667, 0.6667, 0.1652], ["Si", 0.3333, 0.0, 0.1652], ["Si", 0.1667, 0.1667, 0.1652], ["Si", 0.3333, 0.5, 0.1652], ["Si", 0.5, 0.8333, 0.1652], ["Si", 0.5, 0.3333, 0.1652], ["Si", 0.6667, 0.6667, 0.1652], ["Si", 0.8333, 0.0, 0.1652], ["Si", 0.6667, 0.1667, 0.1652], ["Si", 0.8333, 0.5, 0.1652], ["Si", 0.0, 0.8333, 0.1652], ["Si", 0.0, 0.3333, 0.1652], ["C", 1.0, 0.5, 0.1789], ["C", 0.1667, 0.8333, 0.1789], ["C", 0.0, 0.0, 0.1789], ["C", 0.1667, 0.3333, 0.1789], ["C", 0.3333, 0.6667, 0.1789], ["C", 0.3333, 0.1667, 0.1789], ["C", 0.5, 0.5, 0.1789], ["C", 0.6667, 0.8333, 0.1789], ["C", 0.5, 1.0, 0.1789], ["C", 0.6667, 0.3333, 0.1789], ["C", 0.8333, 0.6667, 0.1789], ["C", 0.8333, 0.1667, 0.1789], ["Si", 1.0, 0.5, 0.2203], ["Si", 0.1667, 0.8333, 0.2203], ["Si", 0.0, 0.0, 0.2203], ["Si", 0.1667, 0.3333, 0.2203], ["Si", 0.3333, 0.6667, 0.2203], ["Si", 0.3333, 0.1667, 0.2203], ["Si", 0.5, 0.5, 0.2203], ["Si", 0.6667, 0.8333, 0.2203], ["Si", 0.5, 1.0, 0.2203], ["Si", 0.6667, 0.3333, 0.2203], ["Si", 0.8333, 0.6667, 0.2203], ["Si", 0.8333, 0.1667, 0.2203], ["C", 0.1667, 0.6667, 0.2341], ["C", 0.3333, 0.0, 0.2341], ["C", 0.1667, 0.1667, 0.2341], ["C", 0.3333, 0.5, 0.2341], ["C", 0.5, 0.8333, 0.2341], ["C", 0.5, 0.3333, 0.2341], ["C", 0.6667, 0.6667, 0.2341], ["C", 0.8333, 0.0, 0.2341], ["C", 0.6667, 0.1667, 0.2341], ["C", 0.8333, 0.5, 0.2341], ["C", 0.0, 0.8333, 0.2341], ["C", 0.0, 0.3333, 0.2341], ["H", 0.1667, 0.6667, 0.2575], ["H", 0.3333, 0.0, 0.2575], ["H", 0.1667, 0.1667, 0.2575], ["H", 0.3333, 0.5, 0.2575], ["H", 0.5, 0.8333, 0.2575], ["H", 0.5, 0.3333, 0.2575], ["H", 0.6667, 0.6667, 0.2575], ["H", 0.8333, 0.0, 0.2575], ["H", 0.6667, 0.1667, 0.2575], ["H", 0.8333, 0.5, 0.2575], ["H", 0.0, 0.8333, 0.2575], ["H", 0.0, 0.3333, 0.2575], ["O", 0.5005, 0.6169, 0.9162], ["Si", 0.3174, 0.816, 0.9498], ["O", 0.9576, 0.1524, 0.6811], ["N", 0.121, 0.691, 0.6811], ["N", 0.4678, 0.4798, 0.6391], ["O", 0.0946, 0.2253, 0.8169], ["Si", 0.0207, 0.6215, 0.8533], ["O", 0.0369, 0.8763, 0.9153], ["N", 0.8789, 0.3184, 0.9184], ["O", 0.5686, 0.5269, 0.763], ["O", 0.0966, 0.72, 0.8238], ["N", 0.6079, 0.4983, 0.8716], ["Si", 0.0462, 0.1527, 0.8914], ["Si", 0.7537, 0.374, 0.9287], ["Si", 0.5996, 0.1731, 0.8761], ["N", 0.4002, 0.796, 0.8538], ["O", 0.1804, 0.1981, 0.9143], ["O", 0.6786, 0.3361, 0.9611], ["La", 0.7778, 0.5081, 0.6724], ["Si", 0.892, 0.3091, 0.8802], ["O", 0.1499, 0.0088, 0.816], ["Si", 0.4057, 0.9301, 0.7138], ["N", 0.6854, 0.3323, 0.6347], ["Si", 0.3427, 0.8619, 0.881], ["O", 0.7376, 0.7172, 0.6916], ["O", 0.7987, 0.5344, 0.9162], ["Si", 0.8879, 0.8249, 0.7071], ["Si", 0.5074, 0.1116, 0.8138], ["La", 0.5335, 0.7138, 0.6723], ["N", 0.743, 0.1482, 0.8711], ["Si", 0.5484, 0.2235, 0.7542], ["O", 0.1444, 0.5872, 0.8661], ["Si", 0.1572, 0.3761, 0.7985], ["O", 0.2337, 0.523, 0.818], ["O", 0.4819, 0.017, 0.8902], ["O", 0.4995, 0.2128, 0.7873], ["O", 0.9079, 0.9704, 0.723], ["O", 0.0368, 0.2888, 0.8762], ["O", 0.3068, 0.6603, 0.6368], ["Si", 0.3378, 0.1732, 0.7053], ["O", 0.9017, 0.7212, 0.7317], ["N", 0.3019, 0.0037, 0.6954], ["N", 0.1999, 0.511, 0.689], ["N", 0.2917, 0.2775, 0.6845], ["La", 0.6881, 0.0021, 0.92], ["O", 0.4899, 0.8876, 0.6907], ["N", 0.7346, 0.3314, 0.7456], ["O", 0.8378, 0.6539, 0.6351], ["N", 0.9339, 0.7105, 0.868], ["O", 0.766, 0.775, 0.9275], ["Si", 0.4087, 0.4132, 0.7528], ["Si", 0.5073, 0.3632, 0.8451], ["O", 0.3845, 0.543, 0.8642], ["Si", 0.165, 0.1411, 0.8355], ["O", 0.3039, 0.1835, 0.9635], ["N", 0.8707, 0.4522, 0.8633], ["Si", 0.9528, 0.7355, 0.7653], ["Si", 0.7887, 0.5466, 0.8804], ["O", 0.2864, 0.7693, 0.7287], ["O", 0.4705, 0.9657, 0.962], ["O", 0.8413, 0.1743, 0.6337], ["Si", 0.1609, 0.5835, 0.6579], ["Si", 0.3202, 0.3193, 0.6477], ["O", 0.0185, 0.878, 0.6832], ["Si", 0.9278, 0.84, 0.9425], ["O", 0.8743, 0.7044, 0.9658], ["Si", 0.9767, 0.3329, 0.9504], ["N", 0.1201, 0.8404, 0.7714], ["Si", 0.056, 0.8837, 0.8799], ["Si", 0.914, 0.3579, 0.7519], ["O", 0.1863, 0.8315, 0.9645], ["Si", 0.9881, 0.1655, 0.6471], ["Si", 0.2945, 0.615, 0.8496], ["O", 0.3548, 0.9583, 0.8103], ["O", 0.0231, 0.5115, 0.733], ["Si", 0.1805, 0.8782, 0.8062], ["N", 0.7074, 0.2287, 0.685], ["O", 0.0189, 0.5022, 0.6363], ["O", 0.5465, 0.5288, 0.9642], ["O", 0.6222, 0.2736, 0.9051], ["N", 0.9959, 0.4849, 0.9637], ["N", 0.1228, 0.3047, 0.9614], ["N", 0.4233, 0.265, 0.736], ["Si", 0.1595, 0.6248, 0.7128], ["O", 0.3281, 0.6828, 0.9647], ["O", 0.9041, 0.059, 0.9104], ["Si", 0.6749, 0.1858, 0.6504], ["O", 0.3282, 0.2749, 0.8433], ["O", 0.0193, 0.3701, 0.7793], ["O", 0.5457, 0.0356, 0.6354], ["O", 0.3774, 0.4909, 0.7247], ["O", 0.6648, 0.8373, 0.6347], ["O", 0.8368, 0.1727, 0.9648], ["Si", 0.7028, 0.1893, 0.7201], ["Si", 0.6522, 0.5972, 0.7943], ["N", 0.0125, 0.0001, 0.9621], ["N", 0.5365, 0.2167, 0.8455], ["O", 0.9855, 0.0239, 0.6334], ["O", 0.6529, 0.7831, 0.8744], ["O", 0.3259, 0.1807, 0.6336], ["N", 0.5295, 0.0743, 0.7344], ["O", 0.6524, 0.7394, 0.8035], ["O", 0.5738, 0.4591, 0.8156], ["O", 0.2127, 0.8965, 0.8729], ["O", 0.6277, 0.8073, 0.965], ["La", 0.6658, 0.9183, 0.8345], ["O", 0.1214, 0.26, 0.7257], ["Si", 0.5409, 0.616, 0.8812], ["Si", 0.2395, 0.3863, 0.7044], ["Si", 0.6094, 0.6714, 0.9436], ["N", 0.0636, 0.0443, 0.8657], ["O", 0.311, 0.7941, 0.915], ["O", 0.1784, 0.8686, 0.6375], ["Si", 0.1566, 0.8657, 0.6729], ["Si", 0.1545, 0.1691, 0.9491], ["N", 0.8572, 0.1955, 0.733], ["Si", 0.9572, 0.1375, 0.7164], ["N", 0.1549, 0.3117, 0.6364], ["O", 0.8212, 0.6359, 0.7863], ["O", 0.6345, 0.0793, 0.8077], ["O", 0.2815, 0.377, 0.7762]]}, "structure_after_r2scan": {"lattice_angstrom": [[9.228, 5.328, 0.0], [-9.228, 5.328, 0.0], [0.0, 0.0, 45.723]], "sites_fractional": [["Si", 0.0005, 0.4996, 0.5994], ["Si", 0.168, 0.8398, 0.6012], ["Si", 0.9974, 0.0009, 0.5978], ["Si", 0.1649, 0.3308, 0.5982], ["Si", 0.3294, 0.6658, 0.5997], ["Si", 0.3345, 0.1676, 0.5978], ["Si", 0.4968, 0.4975, 0.6018], ["Si", 0.6662, 0.8315, 0.6001], ["Si", 0.5069, 0.0046, 0.5998], ["Si", 0.6696, 0.3349, 0.5988], ["Si", 0.8331, 0.6643, 0.6004], ["Si", 0.8321, 0.1657, 0.596], ["C", 0.1654, 0.67, 0.5869], ["C", 0.3364, 0.0007, 0.5868], ["C", 0.1664, 0.1656, 0.5842], ["C", 0.3315, 0.5007, 0.5862], ["C", 0.4978, 0.8325, 0.5869], ["C", 0.5015, 0.3348, 0.5855], ["C", 0.6653, 0.6641, 0.5868], ["C", 0.8306, 0.9984, 0.5845], ["C", 0.6679, 0.1674, 0.5842], ["C", 0.8364, 0.501, 0.5854], ["C", 0.0003, 0.8345, 0.5868], ["C", 0.0001, 0.3338, 0.5852], ["Si", 0.1662, 0.6676, 0.5447], ["Si", 0.3339, 0.9998, 0.5446], ["Si", 0.1667, 0.1665, 0.5437], ["Si", 0.3334, 0.5002, 0.5446], ["Si", 0.4993, 0.8329, 0.5448], ["Si", 0.5007, 0.3343, 0.5444], ["Si", 0.6659, 0.6654, 0.5451], ["Si", 0.8323, 0.9991, 0.5437], ["Si", 0.6666, 0.1666, 0.5436], ["Si", 0.834, 0.5002, 0.5443], ["Si", 0.0001, 0.8333, 0.5448], ["Si", 0.0001, 0.3337, 0.5438], ["C", 0.1667, 0.5, 0.5306], ["C", 0.3333, 0.8333, 0.5306], ["C", 0.1667, 1.0, 0.5306], ["C", 0.3333, 0.3333, 0.5306], ["C", 0.5, 0.6667, 0.5306], ["C", 0.5, 0.1667, 0.5306], ["C", 0.6667, 0.5, 0.5306], ["C", 0.8333, 0.8333, 0.5306], ["C", 0.6667, 1.0, 0.5306], ["C", 0.8333, 0.3333, 0.5306], ["C", 0.0, 0.6667, 0.5306], ["C", 0.0, 0.1667, 0.5306], ["Si", 0.1667, 0.5, 0.4892], ["Si", 0.3333, 0.8333, 0.4892], ["Si", 0.1667, 1.0, 0.4892], ["Si", 0.3333, 0.3333, 0.4892], ["Si", 0.5, 0.6667, 0.4892], ["Si", 0.5, 0.1667, 0.4892], ["Si", 0.6667, 0.5, 0.4892], ["Si", 0.8333, 0.8333, 0.4892], ["Si", 0.6667, 1.0, 0.4892], ["Si", 0.8333, 0.3333, 0.4892], ["Si", 0.0, 0.6667, 0.4892], ["Si", 0.0, 0.1667, 0.4892], ["C", 0.1667, 0.6667, 0.4754], ["C", 0.3333, 0.0, 0.4754], ["C", 0.1667, 0.1667, 0.4754], ["C", 0.3333, 0.5, 0.4754], ["C", 0.5, 0.8333, 0.4754], ["C", 0.5, 0.3333, 0.4754], ["C", 0.6667, 0.6667, 0.4754], ["C", 0.8333, 0.0, 0.4754], ["C", 0.6667, 0.1667, 0.4754], ["C", 0.8333, 0.5, 0.4754], ["C", 0.0, 0.8333, 0.4754], ["C", 0.0, 0.3333, 0.4754], ["Si", 0.1667, 0.6667, 0.4341], ["Si", 0.3333, 0.0, 0.4341], ["Si", 0.1667, 0.1667, 0.4341], ["Si", 0.3333, 0.5, 0.4341], ["Si", 0.5, 0.8333, 0.4341], ["Si", 0.5, 0.3333, 0.4341], ["Si", 0.6667, 0.6667, 0.4341], ["Si", 0.8333, 0.0, 0.4341], ["Si", 0.6667, 0.1667, 0.4341], ["Si", 0.8333, 0.5, 0.4341], ["Si", 0.0, 0.8333, 0.4341], ["Si", 0.0, 0.3333, 0.4341], ["C", 1.0, 0.5, 0.4205], ["C", 0.1667, 0.8333, 0.4205], ["C", 0.0, 0.0, 0.4205], ["C", 0.1667, 0.3333, 0.4205], ["C", 0.3333, 0.6667, 0.4205], ["C", 0.3333, 0.1667, 0.4205], ["C", 0.5, 0.5, 0.4205], ["C", 0.6667, 0.8333, 0.4205], ["C", 0.5, 1.0, 0.4205], ["C", 0.6667, 0.3333, 0.4205], ["C", 0.8333, 0.6667, 0.4205], ["C", 0.8333, 0.1667, 0.4205], ["Si", 1.0, 0.5, 0.3791], ["Si", 0.1667, 0.8333, 0.3791], ["Si", 0.0, 0.0, 0.3791], ["Si", 0.1667, 0.3333, 0.3791], ["Si", 0.3333, 0.6667, 0.3791], ["Si", 0.3333, 0.1667, 0.3791], ["Si", 0.5, 0.5, 0.3791], ["Si", 0.6667, 0.8333, 0.3791], ["Si", 0.5, 1.0, 0.3791], ["Si", 0.6667, 0.3333, 0.3791], ["Si", 0.8333, 0.6667, 0.3791], ["Si", 0.8333, 0.1667, 0.3791], ["C", 0.1667, 0.6667, 0.3653], ["C", 0.3333, 0.0, 0.3653], ["C", 0.1667, 0.1667, 0.3653], ["C", 0.3333, 0.5, 0.3653], ["C", 0.5, 0.8333, 0.3653], ["C", 0.5, 0.3333, 0.3653], ["C", 0.6667, 0.6667, 0.3653], ["C", 0.8333, 0.0, 0.3653], ["C", 0.6667, 0.1667, 0.3653], ["C", 0.8333, 0.5, 0.3653], ["C", 0.0, 0.8333, 0.3653], ["C", 0.0, 0.3333, 0.3653], ["H", 0.1667, 0.6667, 0.3419], ["H", 0.3333, 0.0, 0.3419], ["H", 0.1667, 0.1667, 0.3419], ["H", 0.3333, 0.5, 0.3419], ["H", 0.5, 0.8333, 0.3419], ["H", 0.5, 0.3333, 0.3419], ["H", 0.6667, 0.6667, 0.3419], ["H", 0.8333, 0.0, 0.3419], ["H", 0.6667, 0.1667, 0.3419], ["H", 0.8333, 0.5, 0.3419], ["H", 0.0, 0.8333, 0.3419], ["H", 0.0, 0.3333, 0.3419], ["Si", 0.9989, 0.498, 0.9996], ["Si", 0.1682, 0.8318, 0.0006], ["Si", 0.0005, 0.9976, 0.0001], ["Si", 0.1588, 0.3302, 0.9995], ["Si", 0.3295, 0.6647, 0.0008], ["Si", 0.3288, 0.1695, 0.9993], ["Si", 0.5079, 0.5031, 0.9995], ["Si", 0.659, 0.8278, 0.001], ["Si", 0.495, 0.9953, 0.9991], ["Si", 0.6708, 0.3346, 0.9973], ["Si", 0.8423, 0.6718, 0.0009], ["Si", 0.8326, 0.1646, 0.0013], ["C", 0.1652, 0.6653, 0.0147], ["C", 0.3334, 0.0031, 0.0128], ["C", 0.1639, 0.1669, 0.0143], ["C", 0.3341, 0.4981, 0.0117], ["C", 0.4968, 0.8323, 0.0145], ["C", 0.5019, 0.3329, 0.0117], ["C", 0.6707, 0.6684, 0.0142], ["C", 0.83, 0.9953, 0.013], ["C", 0.6634, 0.1641, 0.0121], ["C", 0.832, 0.5001, 0.0132], ["C", 0.005, 0.8358, 0.0149], ["C", 0.9975, 0.3313, 0.0153], ["Si", 0.1659, 0.6661, 0.0552], ["Si", 0.3334, 0.0008, 0.0546], ["Si", 0.1658, 0.1666, 0.0551], ["Si", 0.3331, 0.4993, 0.0543], ["Si", 0.4993, 0.8335, 0.0553], ["Si", 0.5007, 0.3332, 0.0541], ["Si", 0.6676, 0.667, 0.0552], ["Si", 0.8329, 0.999, 0.0548], ["Si", 0.6655, 0.1662, 0.0544], ["Si", 0.8328, 0.4997, 0.0546], ["Si", 0.0014, 0.8339, 0.0555], ["Si", 0.9998, 0.333, 0.0554], ["C", 0.1667, 0.5, 0.0687], ["C", 0.3333, 0.8333, 0.0687], ["C", 0.1667, 1.0, 0.0687], ["C", 0.3333, 0.3333, 0.0687], ["C", 0.5, 0.6667, 0.0687], ["C", 0.5, 0.1667, 0.0687], ["C", 0.6667, 0.5, 0.0687], ["C", 0.8333, 0.8333, 0.0687], ["C", 0.6667, 1.0, 0.0687], ["C", 0.8333, 0.3333, 0.0687], ["C", 0.0, 0.6667, 0.0687], ["C", 0.0, 0.1667, 0.0687], ["Si", 0.1667, 0.5, 0.1101], ["Si", 0.3333, 0.8333, 0.1101], ["Si", 0.1667, 1.0, 0.1101], ["Si", 0.3333, 0.3333, 0.1101], ["Si", 0.5, 0.6667, 0.1101], ["Si", 0.5, 0.1667, 0.1101], ["Si", 0.6667, 0.5, 0.1101], ["Si", 0.8333, 0.8333, 0.1101], ["Si", 0.6667, 1.0, 0.1101], ["Si", 0.8333, 0.3333, 0.1101], ["Si", 0.0, 0.6667, 0.1101], ["Si", 0.0, 0.1667, 0.1101], ["C", 0.1667, 0.6667, 0.1239], ["C", 0.3333, 0.0, 0.1239], ["C", 0.1667, 0.1667, 0.1239], ["C", 0.3333, 0.5, 0.1239], ["C", 0.5, 0.8333, 0.1239], ["C", 0.5, 0.3333, 0.1239], ["C", 0.6667, 0.6667, 0.1239], ["C", 0.8333, 0.0, 0.1239], ["C", 0.6667, 0.1667, 0.1239], ["C", 0.8333, 0.5, 0.1239], ["C", 0.0, 0.8333, 0.1239], ["C", 0.0, 0.3333, 0.1239], ["Si", 0.1667, 0.6667, 0.1652], ["Si", 0.3333, 0.0, 0.1652], ["Si", 0.1667, 0.1667, 0.1652], ["Si", 0.3333, 0.5, 0.1652], ["Si", 0.5, 0.8333, 0.1652], ["Si", 0.5, 0.3333, 0.1652], ["Si", 0.6667, 0.6667, 0.1652], ["Si", 0.8333, 0.0, 0.1652], ["Si", 0.6667, 0.1667, 0.1652], ["Si", 0.8333, 0.5, 0.1652], ["Si", 0.0, 0.8333, 0.1652], ["Si", 0.0, 0.3333, 0.1652], ["C", 1.0, 0.5, 0.1789], ["C", 0.1667, 0.8333, 0.1789], ["C", 0.0, 0.0, 0.1789], ["C", 0.1667, 0.3333, 0.1789], ["C", 0.3333, 0.6667, 0.1789], ["C", 0.3333, 0.1667, 0.1789], ["C", 0.5, 0.5, 0.1789], ["C", 0.6667, 0.8333, 0.1789], ["C", 0.5, 1.0, 0.1789], ["C", 0.6667, 0.3333, 0.1789], ["C", 0.8333, 0.6667, 0.1789], ["C", 0.8333, 0.1667, 0.1789], ["Si", 1.0, 0.5, 0.2203], ["Si", 0.1667, 0.8333, 0.2203], ["Si", 0.0, 0.0, 0.2203], ["Si", 0.1667, 0.3333, 0.2203], ["Si", 0.3333, 0.6667, 0.2203], ["Si", 0.3333, 0.1667, 0.2203], ["Si", 0.5, 0.5, 0.2203], ["Si", 0.6667, 0.8333, 0.2203], ["Si", 0.5, 1.0, 0.2203], ["Si", 0.6667, 0.3333, 0.2203], ["Si", 0.8333, 0.6667, 0.2203], ["Si", 0.8333, 0.1667, 0.2203], ["C", 0.1667, 0.6667, 0.2341], ["C", 0.3333, 0.0, 0.2341], ["C", 0.1667, 0.1667, 0.2341], ["C", 0.3333, 0.5, 0.2341], ["C", 0.5, 0.8333, 0.2341], ["C", 0.5, 0.3333, 0.2341], ["C", 0.6667, 0.6667, 0.2341], ["C", 0.8333, 0.0, 0.2341], ["C", 0.6667, 0.1667, 0.2341], ["C", 0.8333, 0.5, 0.2341], ["C", 0.0, 0.8333, 0.2341], ["C", 0.0, 0.3333, 0.2341], ["H", 0.1667, 0.6667, 0.2575], ["H", 0.3333, 0.0, 0.2575], ["H", 0.1667, 0.1667, 0.2575], ["H", 0.3333, 0.5, 0.2575], ["H", 0.5, 0.8333, 0.2575], ["H", 0.5, 0.3333, 0.2575], ["H", 0.6667, 0.6667, 0.2575], ["H", 0.8333, 0.0, 0.2575], ["H", 0.6667, 0.1667, 0.2575], ["H", 0.8333, 0.5, 0.2575], ["H", 0.0, 0.8333, 0.2575], ["H", 0.0, 0.3333, 0.2575], ["O", 0.5025, 0.6121, 0.9158], ["Si", 0.3187, 0.8134, 0.9499], ["O", 0.9571, 0.1403, 0.6812], ["N", 0.1246, 0.6822, 0.6811], ["N", 0.4657, 0.4752, 0.6391], ["O", 0.0971, 0.214, 0.8165], ["Si", 0.0228, 0.6125, 0.8535], ["O", 0.0389, 0.8693, 0.9154], ["N", 0.8819, 0.3119, 0.9186], ["O", 0.5723, 0.5177, 0.7627], ["O", 0.0988, 0.7094, 0.8239], ["N", 0.6074, 0.485, 0.872], ["Si", 0.0466, 0.1439, 0.8913], ["Si", 0.7576, 0.3692, 0.9292], ["Si", 0.6016, 0.1651, 0.8761], ["N", 0.4038, 0.7859, 0.8547], ["O", 0.1808, 0.1922, 0.9144], ["O", 0.6776, 0.331, 0.9612], ["La", 0.7935, 0.5049, 0.672], ["Si", 0.8942, 0.3008, 0.8803], ["O", 0.1496, 0.9964, 0.816], ["Si", 0.4073, 0.9194, 0.7139], ["N", 0.6871, 0.3272, 0.6353], ["Si", 0.3452, 0.8541, 0.8812], ["O", 0.7396, 0.7051, 0.6925], ["O", 0.8009, 0.5277, 0.916], ["Si", 0.8913, 0.8135, 0.7075], ["Si", 0.5103, 0.1015, 0.814], ["La", 0.5371, 0.7037, 0.6724], ["N", 0.7447, 0.1393, 0.8717], ["Si", 0.5501, 0.213, 0.7544], ["O", 0.1471, 0.5789, 0.8665], ["Si", 0.1606, 0.3661, 0.7987], ["O", 0.235, 0.5121, 0.8183], ["O", 0.4823, 0.0103, 0.8902], ["O", 0.4987, 0.2002, 0.7873], ["O", 0.9116, 0.9593, 0.7233], ["O", 0.0386, 0.2804, 0.8761], ["O", 0.3084, 0.6558, 0.6368], ["Si", 0.3422, 0.1646, 0.705], ["O", 0.9097, 0.7113, 0.7315], ["N", 0.3038, 0.9932, 0.6952], ["N", 0.2016, 0.5013, 0.6889], ["N", 0.2968, 0.2712, 0.6844], ["La", 0.693, 0.011, 0.9218], ["O", 0.493, 0.8761, 0.6913], ["N", 0.7366, 0.3177, 0.7464], ["O", 0.838, 0.6514, 0.6354], ["N", 0.9365, 0.7018, 0.8681], ["O", 0.7679, 0.7693, 0.9276], ["Si", 0.4121, 0.404, 0.7528], ["Si", 0.5098, 0.3536, 0.8449], ["O", 0.3849, 0.5312, 0.8643], ["Si", 0.1677, 0.1303, 0.8354], ["O", 0.305, 0.1819, 0.9639], ["N", 0.8741, 0.4441, 0.8636], ["Si", 0.9586, 0.7233, 0.7655], ["Si", 0.7903, 0.5374, 0.8802], ["O", 0.2876, 0.759, 0.7289], ["O", 0.4715, 0.9631, 0.9623], ["O", 0.8412, 0.169, 0.634], ["Si", 0.1637, 0.5749, 0.6578], ["Si", 0.32, 0.314, 0.6477], ["O", 0.0197, 0.8666, 0.6832], ["Si", 0.9298, 0.8366, 0.9425], ["O", 0.8774, 0.702, 0.966], ["Si", 0.9802, 0.3305, 0.9506], ["N", 0.1256, 0.8286, 0.7717], ["Si", 0.0578, 0.875, 0.8801], ["Si", 0.9161, 0.3457, 0.7521], ["O", 0.1878, 0.8291, 0.9646], ["Si", 0.9879, 0.1596, 0.6473], ["Si", 0.2966, 0.6055, 0.85], ["O", 0.3573, 0.9485, 0.8114], ["O", 0.0261, 0.5003, 0.733], ["Si", 0.1837, 0.8677, 0.8066], ["N", 0.7072, 0.2213, 0.6854], ["O", 0.02, 0.4974, 0.6365], ["O", 0.5473, 0.5278, 0.9643], ["O", 0.6267, 0.2645, 0.9055], ["N", 0.9927, 0.4796, 0.9637], ["N", 0.1235, 0.3005, 0.9617], ["N", 0.4266, 0.2562, 0.736], ["Si", 0.1619, 0.6148, 0.7129], ["O", 0.3279, 0.68, 0.9651], ["O", 0.9046, 0.0505, 0.9104], ["Si", 0.6724, 0.1789, 0.6508], ["O", 0.3307, 0.2646, 0.8428], ["O", 0.0212, 0.3583, 0.7794], ["O", 0.5427, 0.0313, 0.6355], ["O", 0.3792, 0.4818, 0.7248], ["O", 0.6644, 0.8332, 0.6351], ["O", 0.8383, 0.1702, 0.9652], ["Si", 0.704, 0.1778, 0.7204], ["Si", 0.6572, 0.5878, 0.794], ["N", 0.0147, 0.9966, 0.9622], ["N", 0.5405, 0.2085, 0.8453], ["O", 0.9858, 0.0191, 0.6334], ["O", 0.6588, 0.7673, 0.8728], ["O", 0.3256, 0.1758, 0.6336], ["N", 0.5303, 0.0636, 0.7345], ["O", 0.661, 0.7321, 0.8028], ["O", 0.5772, 0.4506, 0.8154], ["O", 0.2141, 0.8869, 0.873], ["O", 0.6286, 0.8049, 0.9648], ["La", 0.6719, 0.9091, 0.835], ["O", 0.1243, 0.2486, 0.7256], ["Si", 0.5422, 0.604, 0.881], ["Si", 0.242, 0.3766, 0.7044], ["Si", 0.6104, 0.669, 0.9433], ["N", 0.0669, 0.0363, 0.8659], ["O", 0.3134, 0.7889, 0.9154], ["O", 0.1788, 0.8602, 0.6375], ["Si", 0.1594, 0.8571, 0.6728], ["Si", 0.1559, 0.1657, 0.9492], ["N", 0.8592, 0.184, 0.7328], ["Si", 0.9598, 0.1262, 0.7165], ["N", 0.1538, 0.3068, 0.6368], ["O", 0.8246, 0.622, 0.7859], ["O", 0.637, 0.0689, 0.8077], ["O", 0.2853, 0.3692, 0.7762]]}, "definitions": "The barrier for holes is the channel's valence edge less the insulator's, and that for electrons is the insulator's conduction edge less the channel's. By our own rule, the glass's valence edge passes over one filled level for every 20 anions, which in oxides usually puts it 0.2 to 0.7 eV under the highest, and with nitrogen can put it further. Its conduction edge passes over up to as many empty levels that are spread over fewer than ten atoms.", "run_times": ["r²SCAN and HSE06 on the channel's crystal (8 atoms): 8 s on 16 vCPUs (Intel Xeon).", "melt, quench and vibrations of the glass with PET-MAD, 6 runs (116 atoms): 2,713 to 3,152 s each on 4 vCPUs (AMD EPYC).", "r²SCAN relaxation of the glass in the DFT code, 6 runs (116 atoms): 167 to 418 s each on 16 vCPUs (AMD EPYC, Intel Xeon).", "levels of the glass in the DFT code, once with HSE06 and twice with dielectric-dependent PBE0, 6 runs (116 atoms): 195 to 285 s each on 16 vCPUs (AMD EPYC).", "melt and quench of the insulator on the channel with PET-MAD, 10 runs (289 atoms): 888 to 1,805 s each on 16 vCPUs (AMD EPYC, Intel Xeon).", "r²SCAN relaxation of the stack in the DFT code, 10 runs (385 atoms): 167 to 795 s each on 16 vCPUs (AMD EPYC, Intel Xeon)."]}